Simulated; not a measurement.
{"formula": "Ti2NbIr", "space_group": "P4_2/mmc", "property": "a calculation that gave no result", "of": {"calculation": "magnetocrystalline anisotropy", "settings": {"functional": "r2SCAN", "self-consistent": false}}, "method": {"name": "magnetocrystalline anisotropy, for the crystal as relaxed in r²SCAN", "program": "dft"}, "caution": "The crystal's structure or ground state is in some doubt; see the notes after the results.", "structure": {"cell": {"a": 5.071, "c": 5.02}, "sites": [["Ti", "4j", 0.2492, 0, 0], ["Nb", "2f", 0.5, 0.5, 0.25], ["Ir", "2c", 0, 0.5, 0]], "relaxed_in": "r²SCAN", "starting_structure": "a calculated one from the Open Quantum Materials Database"}, "ground_state": {"method": "r²SCAN", "program": "dft", "energy_above_hull_meV_per_atom": 0, "magnetic_order": "antiferromagnetic", "kind_of_order_is_decided_in_this_method": false}, "notes_on_the_results": {"notes": ["The anisotropy is not settled, since the spins' response to spin–orbit coupling could not be solved.", "The remaining notes are on the crystal's structure and ground state.", "The magnetic order is undecided, since the lowest states are too close to rank with confidence. DFT often gives a metal weak moments that the real one lacks, so this one's may not be real."]}, "run_times": {"this_calculation": ["r²SCAN single point with force-theorem magnetic anisotropy, stopped by an error (8 atoms, 288 k-points, spin-polarised): 43 s on 16 vCPUs (Intel Xeon)."]}}